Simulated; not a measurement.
{"series": "on AlN(10-10), with one NH₂ on each top Al and one H on each top N: first a precursor of Al binds at N–H and loses Me as CH₄; and in this step an H atom takes the grafted group's Me, as CH₄", "what_changes": "the rest of the precursor", "about": "These values are gathered from the members' own records, and the series may have further members that aren't given here. A pair of members is compared in the methods that have both. The methods disagree on it if two put it in opposite orders, each by more than any stated margin, and it's otherwise too close to tell if one is within that margin. Signs are counted likewise. A percentage is null where the mean size is within the margin. Agreement between methods doesn't show that they're right.", "quantities": [{"quantity": "the barrier from the lowest earlier minimum on the surface to the saddle, in eV", "methods_and_checks": ["Plane-wave PAW DFT on slabs in the DFT code, with no zero-point terms. A learned potential proposed the structures, r²SCAN+rVV10 converged them, and any other method is a single point on those. This sort of step hasn't been checked against measurements. Where 17 of our saddles' energies from the gas were set against experiments, mostly for small molecules on silicon and metals, r²SCAN+rVV10 was off by 0.38 eV on average (70% of their mean size), and too low in 16. On the same structures the error was 0.30 eV (55%) in rev-vdW-DF2, 0.28 eV (51%) in RPBE. RPBE has no dispersion term, so can put a state that dispersion binds, as it does a large adsorbed molecule, far too high. The methods' agreement is therefore also counted without it."], "members": [{"member": "AlMe₂(OiPr) monomer", "r²SCAN+rVV10": 0.9, "HSE06-D3(BJ)": 0.94, "rev-vdW-DF2": 0.82, "RPBE": 0.84}, {"member": "AlMe₃ monomer", "r²SCAN+rVV10": 0.91, "HSE06-D3(BJ)": 0.89, "rev-vdW-DF2": 0.8, "RPBE": 0.63, "ωB97M-V": 1.01}], "agreement": {"margin": 0.03, "all methods but RPBE": {"on_each_member's_sign": {"agree": 2, "disagree": 0}, "on_each_pair's_order": {"agree": 0, "disagree": 0, "too_close_to_tell": 1}}, "all methods": {"on_each_member's_sign": {"agree": 2, "disagree": 0}, "on_each_pair's_order": {"agree": 0, "disagree": 0, "too_close_to_tell": 1}}, "HSE06-D3(BJ) against r²SCAN+rVV10": {"on_each_member's_sign": {"agree": 2, "disagree": 0}, "on_each_pair's_order": {"agree": 0, "disagree": 0, "too_close_to_tell": 1}, "mean_difference": 0.01, "mean_absolute_difference_as_percent_of_the_mean_size": 3.3, "mean_absolute_difference_in_changes_between_members_as_percent_of_their_mean_size": null}, "rev-vdW-DF2 against r²SCAN+rVV10": {"on_each_member's_sign": {"agree": 2, "disagree": 0}, "on_each_pair's_order": {"agree": 0, "disagree": 0, "too_close_to_tell": 1}, "mean_difference": -0.095, "mean_absolute_difference_as_percent_of_the_mean_size": 10.5, "mean_absolute_difference_in_changes_between_members_as_percent_of_their_mean_size": null}, "RPBE against r²SCAN+rVV10": {"on_each_member's_sign": {"agree": 2, "disagree": 0}, "on_each_pair's_order": {"agree": 0, "disagree": 0, "too_close_to_tell": 1}, "mean_difference": -0.17, "mean_absolute_difference_as_percent_of_the_mean_size": 18.8, "mean_absolute_difference_in_changes_between_members_as_percent_of_their_mean_size": null}}}, {"quantity": "the largest rise on the whole way from the reactants to the products, any desorption included, in eV", "methods_and_checks": ["Plane-wave PAW DFT on slabs in the DFT code, with no zero-point terms. A learned potential proposed the structures, r²SCAN+rVV10 converged them, and any other method is a single point on those. This sort of step hasn't been checked against measurements. Where 17 of our saddles' energies from the gas were set against experiments, mostly for small molecules on silicon and metals, r²SCAN+rVV10 was off by 0.38 eV on average (70% of their mean size), and too low in 16. On the same structures the error was 0.30 eV (55%) in rev-vdW-DF2, 0.28 eV (51%) in RPBE. RPBE has no dispersion term, so can put a state that dispersion binds, as it does a large adsorbed molecule, far too high. The methods' agreement is therefore also counted without it."], "members": [{"member": "AlMe₂(OiPr) monomer", "r²SCAN+rVV10": 0.9, "HSE06-D3(BJ)": 0.94, "rev-vdW-DF2": 0.82, "RPBE": 0.84}, {"member": "AlMe₃ monomer", "r²SCAN+rVV10": 0.91, "HSE06-D3(BJ)": 0.89, "rev-vdW-DF2": 0.8, "RPBE": 0.63, "ωB97M-V": 1.01}], "agreement": {"margin": 0.03, "all methods but RPBE": {"on_each_member's_sign": {"agree": 2, "disagree": 0}, "on_each_pair's_order": {"agree": 0, "disagree": 0, "too_close_to_tell": 1}}, "all methods": {"on_each_member's_sign": {"agree": 2, "disagree": 0}, "on_each_pair's_order": {"agree": 0, "disagree": 0, "too_close_to_tell": 1}}, "HSE06-D3(BJ) against r²SCAN+rVV10": {"on_each_member's_sign": {"agree": 2, "disagree": 0}, "on_each_pair's_order": {"agree": 0, "disagree": 0, "too_close_to_tell": 1}, "mean_difference": 0.01, "mean_absolute_difference_as_percent_of_the_mean_size": 3.3, "mean_absolute_difference_in_changes_between_members_as_percent_of_their_mean_size": null}, "rev-vdW-DF2 against r²SCAN+rVV10": {"on_each_member's_sign": {"agree": 2, "disagree": 0}, "on_each_pair's_order": {"agree": 0, "disagree": 0, "too_close_to_tell": 1}, "mean_difference": -0.095, "mean_absolute_difference_as_percent_of_the_mean_size": 10.5, "mean_absolute_difference_in_changes_between_members_as_percent_of_their_mean_size": null}, "RPBE against r²SCAN+rVV10": {"on_each_member's_sign": {"agree": 2, "disagree": 0}, "on_each_pair's_order": {"agree": 0, "disagree": 0, "too_close_to_tell": 1}, "mean_difference": -0.17, "mean_absolute_difference_as_percent_of_the_mean_size": 18.8, "mean_absolute_difference_in_changes_between_members_as_percent_of_their_mean_size": null}}}, {"quantity": "the saddle's energy from the gas, in eV", "methods_and_checks": ["Plane-wave PAW DFT on slabs in the DFT code, with no zero-point terms. A learned potential proposed the structures, r²SCAN+rVV10 converged them, and any other method is a single point on those. This sort of step hasn't been checked against measurements. Where 17 of our saddles' energies from the gas were set against experiments, mostly for small molecules on silicon and metals, r²SCAN+rVV10 was off by 0.38 eV on average (70% of their mean size), and too low in 16. On the same structures the error was 0.30 eV (55%) in rev-vdW-DF2, 0.28 eV (51%) in RPBE. RPBE has no dispersion term, so can put a state that dispersion binds, as it does a large adsorbed molecule, far too high. The methods' agreement is therefore also counted without it."], "members": [{"member": "AlMe₂(OiPr) monomer", "r²SCAN+rVV10": 0.64, "HSE06-D3(BJ)": 0.82, "rev-vdW-DF2": 0.5, "RPBE": 0.8}, {"member": "AlMe₃ monomer", "r²SCAN+rVV10": 0.63, "HSE06-D3(BJ)": 0.76, "rev-vdW-DF2": 0.48, "RPBE": 0.61, "ωB97M-V": 0.97}], "agreement": {"margin": 0.03, "all methods but RPBE": {"on_each_member's_sign": {"agree": 2, "disagree": 0}, "on_each_pair's_order": {"agree": 0, "disagree": 0, "too_close_to_tell": 1}}, "all methods": {"on_each_member's_sign": {"agree": 2, "disagree": 0}, "on_each_pair's_order": {"agree": 0, "disagree": 0, "too_close_to_tell": 1}}, "HSE06-D3(BJ) against r²SCAN+rVV10": {"on_each_member's_sign": {"agree": 2, "disagree": 0}, "on_each_pair's_order": {"agree": 0, "disagree": 0, "too_close_to_tell": 1}, "mean_difference": 0.155, "mean_absolute_difference_as_percent_of_the_mean_size": 24.4, "mean_absolute_difference_in_changes_between_members_as_percent_of_their_mean_size": null}, "rev-vdW-DF2 against r²SCAN+rVV10": {"on_each_member's_sign": {"agree": 2, "disagree": 0}, "on_each_pair's_order": {"agree": 0, "disagree": 0, "too_close_to_tell": 1}, "mean_difference": -0.145, "mean_absolute_difference_as_percent_of_the_mean_size": 22.8, "mean_absolute_difference_in_changes_between_members_as_percent_of_their_mean_size": null}, "RPBE against r²SCAN+rVV10": {"on_each_member's_sign": {"agree": 2, "disagree": 0}, "on_each_pair's_order": {"agree": 0, "disagree": 0, "too_close_to_tell": 1}, "mean_difference": 0.07, "mean_absolute_difference_as_percent_of_the_mean_size": 14.2, "mean_absolute_difference_in_changes_between_members_as_percent_of_their_mean_size": null}}}, {"quantity": "the adsorption energy, in eV", "methods_and_checks": ["Plane-wave PAW DFT on slabs in the DFT code, with no zero-point terms. A learned potential proposed the structures, r²SCAN+rVV10 converged them, and any other method is a single point on those. This sort of step hasn't been checked against measurements. Where 17 of our saddles' energies from the gas were set against experiments, mostly for small molecules on silicon and metals, r²SCAN+rVV10 was off by 0.38 eV on average (70% of their mean size), and too low in 16. On the same structures the error was 0.30 eV (55%) in rev-vdW-DF2, 0.28 eV (51%) in RPBE. RPBE has no dispersion term, so can put a state that dispersion binds, as it does a large adsorbed molecule, far too high. The methods' agreement is therefore also counted without it."], "members": [{"member": "AlMe₂(OiPr) monomer", "r²SCAN+rVV10": -0.26, "HSE06-D3(BJ)": -0.12, "rev-vdW-DF2": -0.33, "RPBE": -0.04}, {"member": "AlMe₃ monomer", "r²SCAN+rVV10": -0.28, "HSE06-D3(BJ)": -0.13, "rev-vdW-DF2": -0.33, "RPBE": -0.02, "ωB97M-V": -0.05}], "agreement": {"margin": 0.03, "all methods but RPBE": {"on_each_member's_sign": {"agree": 2, "disagree": 0}, "on_each_pair's_order": {"agree": 0, "disagree": 0, "too_close_to_tell": 1}}, "all methods": {"on_each_member's_sign": {"agree": 1, "disagree": 0, "too_close_to_tell": 1}, "on_each_pair's_order": {"agree": 0, "disagree": 0, "too_close_to_tell": 1}}, "HSE06-D3(BJ) against r²SCAN+rVV10": {"on_each_member's_sign": {"agree": 2, "disagree": 0}, "on_each_pair's_order": {"agree": 0, "disagree": 0, "too_close_to_tell": 1}, "mean_difference": 0.145, "mean_absolute_difference_as_percent_of_the_mean_size": 53.7, "mean_absolute_difference_in_changes_between_members_as_percent_of_their_mean_size": null}, "rev-vdW-DF2 against r²SCAN+rVV10": {"on_each_member's_sign": {"agree": 2, "disagree": 0}, "on_each_pair's_order": {"agree": 0, "disagree": 0, "too_close_to_tell": 1}, "mean_difference": -0.06, "mean_absolute_difference_as_percent_of_the_mean_size": 22.2, "mean_absolute_difference_in_changes_between_members_as_percent_of_their_mean_size": null}, "RPBE against r²SCAN+rVV10": {"on_each_member's_sign": {"agree": 1, "disagree": 0, "too_close_to_tell": 1}, "on_each_pair's_order": {"agree": 0, "disagree": 0, "too_close_to_tell": 1}, "mean_difference": 0.24, "mean_absolute_difference_as_percent_of_the_mean_size": 88.9, "mean_absolute_difference_in_changes_between_members_as_percent_of_their_mean_size": null}}}, {"quantity": "the reaction energy, in eV", "methods_and_checks": ["Plane-wave PAW DFT on slabs in the DFT code, with no zero-point terms. A learned potential proposed the structures, r²SCAN+rVV10 converged them, and any other method is a single point on those. This sort of step hasn't been checked against measurements. Where 17 of our saddles' energies from the gas were set against experiments, mostly for small molecules on silicon and metals, r²SCAN+rVV10 was off by 0.38 eV on average (70% of their mean size), and too low in 16. On the same structures the error was 0.30 eV (55%) in rev-vdW-DF2, 0.28 eV (51%) in RPBE. RPBE has no dispersion term, so can put a state that dispersion binds, as it does a large adsorbed molecule, far too high. The methods' agreement is therefore also counted without it."], "members": [{"member": "AlMe₂(OiPr) monomer", "r²SCAN+rVV10": -1.25, "HSE06-D3(BJ)": -1.12, "rev-vdW-DF2": -1.4, "RPBE": -1.77}, {"member": "AlMe₃ monomer", "r²SCAN+rVV10": -1.27, "HSE06-D3(BJ)": -1.18, "rev-vdW-DF2": -1.42, "RPBE": -1.74, "ωB97M-V": -0.96}], "agreement": {"margin": 0.03, "all methods but RPBE": {"on_each_member's_sign": {"agree": 2, "disagree": 0}, "on_each_pair's_order": {"agree": 0, "disagree": 0, "too_close_to_tell": 1}}, "all methods": {"on_each_member's_sign": {"agree": 2, "disagree": 0}, "on_each_pair's_order": {"agree": 0, "disagree": 0, "too_close_to_tell": 1}}, "HSE06-D3(BJ) against r²SCAN+rVV10": {"on_each_member's_sign": {"agree": 2, "disagree": 0}, "on_each_pair's_order": {"agree": 0, "disagree": 0, "too_close_to_tell": 1}, "mean_difference": 0.11, "mean_absolute_difference_as_percent_of_the_mean_size": 8.7, "mean_absolute_difference_in_changes_between_members_as_percent_of_their_mean_size": null}, "rev-vdW-DF2 against r²SCAN+rVV10": {"on_each_member's_sign": {"agree": 2, "disagree": 0}, "on_each_pair's_order": {"agree": 0, "disagree": 0, "too_close_to_tell": 1}, "mean_difference": -0.15, "mean_absolute_difference_as_percent_of_the_mean_size": 11.9, "mean_absolute_difference_in_changes_between_members_as_percent_of_their_mean_size": null}, "RPBE against r²SCAN+rVV10": {"on_each_member's_sign": {"agree": 2, "disagree": 0}, "on_each_pair's_order": {"agree": 0, "disagree": 0, "too_close_to_tell": 1}, "mean_difference": -0.495, "mean_absolute_difference_as_percent_of_the_mean_size": 39.3, "mean_absolute_difference_in_changes_between_members_as_percent_of_their_mean_size": null}}}]}